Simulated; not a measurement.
{"film": "amorphous In–Zn oxide (In:Zn = 5:1)", "defect": "a proton", "series": "Protons in whole cells of amorphous In–Ga–Zn oxides, from film to film", "method": "Plane-wave PAW DFT in our DFT code, at the one k-point (¼, ¼, ¼) and at the film's own fixed lattice. r²SCAN found the structures, with the middle of a smooth cutoff at 330 eV in the searches and then at 540 eV. HSE06, DD-PBE0 and HISS are single points at those structures, at 510 eV. DD-PBE0 has 1/ε∞ = 0.244 of exact exchange, by the film's calculated ε∞, and HISS is a double range-separated hybrid. An even number of electrons was relaxed without spin, and then tested for a lower magnetic state in r²SCAN, but not in the hybrids. \"HSE06, relaxed\" has each structure converged again in HSE06. The search alone was at the k-point (½, ½, ½). A site is named by the metals about its O in the perfect film. The proton was relaxed from three starts on every O, and from more on the lower ones, with no anneal of the film. The hydride was relaxed in holes throughout the cell, and again about the lowest. A minimum or a hop wasn't kept if its atoms that move over 0.5 Å are 20 or more, and form a chain across the cell, and so join their own images. A glass can relax for good when it's disturbed. So at low or limiting minima the defect was undone and the film relaxed, and any gain of over 0.05 eV was added back there, and at each minimum that is nearer to that film than to the first. That test can miss a gain, so a low site may still owe some of its depth to one. It can also find a gain that a form hadn't taken, which puts that form too high. At −1, H was also searched throughout the cell as a hydroxyl beside two electrons that metals trap, mostly by drawing two metals together as the O between them made way. That search was at (¼, ¼, ¼), and passed over any form whose undoing left the glass itself lower. Each such form has its own correction for images. It had no hops, so how fast it arises is unknown. Hops between those minima were then tried in rounds, the likeliest to carry the flow first, by nudged elastic bands or from guessed saddles, and each saddle was converged and relaxed down both sides. It gets the lesser of their gains, and lies no lower than either. A converged elastic band also joins its own ends, at its top, and a low one that failed to was run longer, with twice the images. A band can step over a narrow saddle or a gain, or pass through a minimum or a hop that spans the cell, and so may join its ends too low. The search paired only minima whose O lie within 3.5 Å in the perfect film, and tried at most two hops between two O. But the film can shift two O together, so a last stage also allowed pairs whose O lie further apart, and any hop that was guessed to be low. It tried those that were likely to lower the way across, in up to six rounds. The long-range barrier is the top of the lowest way that was found from a site to its own periodic image, over the cell's lowest site, without the zero-point energy. The diffusivity D is that of one defect in equilibrium on the whole periodic network, as the mean of three axes. The search aims at the lowest way in any direction, so D is often that of one channel, which repeats from cell to cell. Rates are from harmonic transition-state theory with quantum modes and no thermal expansion, times Skodje and Truhlar's tunnelling factor for a parabolic barrier. A prefactor is one saddle's rate divided by exp(−barrier/kT), so it includes the zero-point energy, which the barrier leaves out. Every method's rate has r²SCAN's prefactor, in which any other mode within 15 cm⁻¹ of zero counts as 15. The modes are the whole cell's, at the search's settings. A site's share of the time includes its vibrations' free energy, and a rate from the lowest site counts only for that site's share. Only the sites and saddles that matter most were converged at 540 eV, and have their own hybrids and modes. The rest keep the search's energies, moved as those moved on average, though a hybrid can reorder them by a few tenths of an eV. A linear fit of ours, of the hybrids' energies to interatomic distances, then picked any further minima of charge +1 that a hybrid might put under the lowest, and up to three of those were converged too. One was passed over if it lay in another relaxed film, or if its own or a neighbour's undoing showed a gain in r²SCAN, or by that fit one of over half its depth in a hybrid. No value is the fit's. It also picked saddles to converge, where their assumed heights made a hybrid's way across seem too low or too high. A step's free energy is never taken as lower than that of either end. Where unconverged minima more than halved D in that way, the weightiest were converged too. A missed hop would make D too low, and a missed deeper site too high. A real film also has rarer and deeper sites than one cell, and other defects that trap, so fewer defects should move more slowly there. A formation energy has the Fermi level at the same method's conduction edge, with the atoms at rest, counts O from ½O₂ and H from ½H₂, and has Kumagai and Oba's correction for a charge's images, as the mean over the cell's converged structures at that charge. The level is the Fermi level at which the lowest forms that were found at the two charges tie, wherever they lie in the cell. It's counted from that edge, so one in the gap is negative. D at the edge is for the Fermi level at the conduction edge, if the proton freely becomes the cell's lowest hydride or, where that was searched, its lowest hydroxyl beside two trapped electrons, which are assumed not to move. It counts H's own three modes in each. A hydride can in fact hop, which may raise it by several decades where the (+1/−1) level is in the gap, while a lower form at −1 would lower it. In, Ga and Zn count as bonded to O within 2.65, 2.35 and 2.5 Å, and to H within 2.45, 2.2 and 2.25. A bond to O is broken or made if it passes that by 0.15 Å on both sides.", "film's_making": "The film is modelled by 7 cubic, periodic and stoichiometric cells of 174 atoms, with no surface and no hydrogen of their own. A learned potential cooled each from a melt, at 30 K/ps from 1,900 to 700 K, at no pressure. Most compositions were cooled more slowly, but those like this one then tend to crystallise. 1 more of this film's cells was dropped for beginning to crystallise. r²SCAN relaxed the cells to zero pressure, though a cube keeps a shear stress of about 1 GPa, and aged them: it put a vacancy (neutral, and +2) or a proton at each O, or a hydride beside each metal atom, relaxed, undid that and relaxed again, and kept any form that was over 0.04 eV lower with no O–O or metal–metal bond. A wider search can still find lower ones. A sputtered or ALD film isn't made so, and its structure may differ.", "known_errors": "In six cells of different compositions, r²SCAN's search went on with more starts at every O and about 70% more hops, but within its limits on which minima it pairs. That moved the barrier by at most 0.04 eV (3%), and D at 300 °C by at most 0.4 of a decade. An anneal by a learned potential, of 32 ps at up to 900 K, then led to a deeper site in two, by 0.12 and 0.18 eV (9 and 15% of the barrier, and about a decade in D), or in all six, by up to 0.5, if changes that span the cell count. In 14 cells the lowest site and the two weightiest saddles were converged again in a cell eight times as large, in r²SCAN at the lower cutoff and with no new search. The heights of 27 saddles moved by 0.12 eV (root mean square; 9% of the mean barrier), and by up to 0.3, while 1 didn't converge. None of those cells was of lowered density. Some of a site's depth in a hybrid may be a gain of the film's that r²SCAN lacks. The remaining tests were of single hops in such films. At the full cutoff and with opposite finite differences, 12 hops' r²SCAN prefactors moved by 0.08 of a decade (root mean square; 20%), but the harmonic approximation itself wasn't tested. At the same structures, 31 r²SCAN barriers differed in VASP by 0.05 eV (root mean square; 6%). Against the RPA at the same structures, 36 barriers of defects with H were on average 12% lower in r²SCAN, and 7 to 8% in HSE06 and DD-PBE0, while HISS's scattered by 12%. For 24 of bare vacancies, the root mean square difference was 5% in HSE06 and DD-PBE0, 10% in r²SCAN and 14% in HISS.", "lab_check": "For H⁺ in crystalline In₂O₃, HSE06's diffusivity at 450 °C was 6 times the measured one, within our bar of 30 times, but its activation energy was 44% (0.21 eV) too high, which misses our bar of 25%. In amorphous InGaZnO₄, HSE06's diffusivity (a geometric mean of eight cells) was off from four measured ones by a factor of 12 (from the logarithms' root mean square), within the bar of 30, being about 12 times too low at 100 °C and 19 times too high at 400. Its activation energy was 54% (0.44 eV) over the slope through those four, which misses the bar of 25%, and the other methods' were 46 to 68% over. The search was widened after the first comparison, in which HSE06 had a factor of 14 and 61%. The four are from one study, by way of a later paper's figure, of films rich in H whose ratio we took to be 1:1:1, and don't lie on one line: deuterium's slope up to 200 °C is 0.89 eV, and H's from 300 °C is 1.29. In crystalline ZnO, where we set no bar as measured slopes disagree, HSE06's diffusivity at 300 °C was about 85 times two measured ones, which traps may lower. Models of films' anneals and transistors' drift that were built on like calculations have missed their tests against measurements.", "cell": {"name": "cell 4", "atoms": "In60 Zn12 O102", "side_Å": 13.25, "film's_density_g/cm³": 6.63, "defects_per_cm³": "4e+20"}, "search": "456 relaxations and 366 tried hops (6 of them in the last stage) gave 308 minima and 322 saddles that were kept. Of those, 4 sites and 13 tops were converged at 540 eV and kept, which in r²SCAN at 300 °C have 100% of the defect's time and 95% of the resistance. The main ones are given.", "lowest_sites": [{"site": "O 161 (In2Zn2)", "hydrogen": [{"nearest_O_Å": 1.001, "next_O_Å": 1.67, "between_those_O_Å": 2.66, "nearest_O's_metals": "Zn at 1.99 Å (4 O), In at 2.18 Å (6 O), In at 2.36 Å (6 O)", "Bader_charge_e": 0.61}], "film's_change": {"furthest_move": "Zn by 2.58 Å", "move_over_0.5_Å": "2 Zn and 2 O", "bonds_broken": "1 In–O and 4 Zn–O", "bonds_made": "5 Zn–O"}, "over_the_lowest_eV": {"r²SCAN": 0.0, "HSE06": 0.04, "DD-PBE0": 0.04, "HISS": 0.2, "HSE06, relaxed": 0.0}, "share_of_the_defect's_time_in_r²SCAN": {"100 °C": "97%", "400 °C": "93%"}}, {"site": "O 144 (In2Zn2)", "hydrogen": [{"nearest_O_Å": 0.987, "next_O_Å": 1.77, "between_those_O_Å": 2.72, "nearest_O's_metals": "Zn at 2.00 Å (5 O), In at 2.24 Å (6 O), In at 2.30 Å (6 O)", "Bader_charge_e": 0.63}], "film's_change": {"furthest_move": "Zn by 0.86 Å", "move_over_0.5_Å": "1 Zn and 1 O", "bonds_broken": "1 Zn–O", "bonds_made": "1 Zn–O"}, "over_the_lowest_eV": {"r²SCAN": 0.03, "HSE06": 0.06, "DD-PBE0": 0.05, "HISS": 0.13, "HSE06, relaxed": 0.06}, "share_of_the_defect's_time_in_r²SCAN": {"100 °C": "1%", "400 °C": "2%"}}, {"site": "O 144 (In2Zn2)", "hydrogen": [{"nearest_O_Å": 0.998, "next_O_Å": 1.6, "between_those_O_Å": 2.56, "nearest_O's_metals": "Zn at 2.03 Å (4 O), Zn at 2.03 Å (5 O), In at 2.13 Å (6 O)", "Bader_charge_e": 0.63}], "film's_change": {"furthest_move": "In by 0.49 Å", "bonds_broken": "1 In–O"}, "over_the_lowest_eV": {"r²SCAN": 0.04, "HSE06": 0.0, "DD-PBE0": 0.0, "HISS": 0.0, "HSE06, relaxed": 0.01}, "share_of_the_defect's_time_in_r²SCAN": {"100 °C": "2%", "400 °C": "3%"}}], "lowest_way_across_in_r²SCAN": {"steps": 13, "sites": "O 87 (In4), O 81 (In3), O 72 (In2Zn2), O 79 (In3), O 152 (In2Zn), O 149 (In3Zn), O 144 (In2Zn2), O 87 (In4)"}, "limiting_steps": [{"step": "the proton moves to another O", "top": "a saddle", "sites": ["In3", "In3"], "H_moves_Å": 2.8, "film's_change": {"furthest_move": "O by 0.40 Å"}, "hydrogen": [{"nearest_O_Å": 1.2, "next_O_Å": 1.27, "between_those_O_Å": 2.44, "nearest_O's_metals": "In at 2.11 Å (6 O), In at 2.17 Å (6 O), In at 2.38 Å (6 O)", "Bader_charge_e": 0.6}], "atoms_within_3.5_Å_of_the_moving_H_xyz": "H 0.00 0.00 0.00; O -0.17 -0.95 -0.71; O -0.23 1.02 0.72; In -2.12 0.02 0.25; In 1.77 -1.66 -0.25; O 2.32 0.51 -0.78; O 1.09 -1.56 1.77; In 1.24 2.29 -0.38; O 0.20 1.83 -2.31; In 0.54 1.54 2.68; In 1.53 0.25 -2.84; O -2.21 -1.67 1.73; In -1.31 -2.25 -2.03; O -2.68 1.26 -1.48", "imaginary_wavenumber_cm⁻¹": 1022, "over_the_lowest_site_eV": {"r²SCAN": 1.43, "HSE06": 1.56, "DD-PBE0": 1.56, "HISS": 1.8, "HSE06, relaxed": 1.59}, "prefactor_from_r²SCAN's_lowest_site_THz": {"100 °C": 340.0, "200 °C": 120.0, "300 °C": 66.0, "400 °C": 45.0}, "share_of_the_network's_resistance_in_r²SCAN": {"100 °C": "70%", "400 °C": "65%"}}, {"step": "the proton moves to another O, with its O–H bond whole at the top", "top": "a saddle", "sites": ["In2Zn2", "In3Zn"], "H_moves_Å": 2.77, "film's_change": {"furthest_move": "O by 0.75 Å", "move_over_0.5_Å": "2 O", "bonds_broken": "1 In–O and 1 Zn–O"}, "hydrogen": [{"nearest_O_Å": 0.978, "next_O_Å": 1.86, "between_those_O_Å": 2.58, "nearest_O's_metals": "Zn at 2.10 Å (5 O), Zn at 2.12 Å (4 O), In at 2.15 Å (5 O)", "Bader_charge_e": 0.57}], "atoms_within_3.5_Å_of_the_moving_H_xyz": "H 0.00 0.00 0.00; O -0.15 -0.91 -0.34; O 0.64 1.48 -0.92; Zn 1.78 -0.32 -0.93; O -1.76 1.25 0.33; In -1.60 0.06 -1.59; In -0.78 0.39 2.22; O 0.80 1.71 2.22; O -1.77 -1.40 1.87; O 2.90 -0.33 0.62; Zn 0.21 -2.75 -1.31; In -0.93 2.92 -0.88; O 1.66 -1.88 -2.18", "imaginary_wavenumber_cm⁻¹": 150, "over_the_lowest_site_eV": {"r²SCAN": 1.25, "HSE06": 1.2, "DD-PBE0": 1.2, "HISS": 1.22, "HSE06, relaxed": 1.19}, "prefactor_from_r²SCAN's_lowest_site_THz": {"100 °C": 0.96, "200 °C": 1.1, "300 °C": 1.2, "400 °C": 1.2}, "share_of_the_network's_resistance_in_r²SCAN": {"100 °C": "15%", "400 °C": "12%"}}, {"step": "the proton turns on its O", "top": "a saddle", "sites": ["In4"], "H_moves_Å": 2.54, "film's_change": {"furthest_move": "O by 0.68 Å", "move_over_0.5_Å": "1 O"}, "hydrogen": [{"nearest_O_Å": 0.982, "next_O_Å": 1.97, "between_those_O_Å": 2.61, "nearest_O's_metals": "In at 2.21 Å (5 O), In at 2.24 Å (5 O), In at 2.37 Å (6 O)", "Bader_charge_e": 0.59}], "atoms_within_3.5_Å_of_the_moving_H_xyz": "H 0.00 0.00 0.00; O -0.43 -0.59 0.66; O -0.53 1.89 -0.15; In -0.03 -1.82 -1.33; In -0.35 1.28 1.85; O 1.41 -0.49 -1.87; O -1.85 -0.67 -2.04; In -2.18 1.58 -1.40; In -0.87 -2.62 1.50; O 1.71 -2.64 -0.18; O -1.51 -3.08 -0.44", "imaginary_wavenumber_cm⁻¹": 283, "over_the_lowest_site_eV": {"r²SCAN": 1.28, "HSE06": 1.24, "DD-PBE0": 1.25, "HISS": 1.29, "HSE06, relaxed": 1.24}, "prefactor_from_r²SCAN's_lowest_site_THz": {"100 °C": 3.0, "200 °C": 3.2, "300 °C": 3.4, "400 °C": 3.6}, "share_of_the_network's_resistance_in_r²SCAN": {"100 °C": "13%", "400 °C": "8%"}}, {"step": "the proton moves to another O", "top": "a saddle", "sites": ["In2Zn2", "In4"], "H_moves_Å": 3.37, "film's_change": {"furthest_move": "In by 0.49 Å", "bonds_made": "1 In–O"}, "hydrogen": [{"nearest_O_Å": 1.185, "next_O_Å": 1.27, "between_those_O_Å": 2.39, "nearest_O's_metals": "In at 2.20 Å (5 O), In at 2.23 Å (6 O), In at 2.24 Å (5 O)", "Bader_charge_e": 0.6}], "atoms_within_3.5_Å_of_the_moving_H_xyz": "H 0.00 0.00 0.00; O -0.03 -1.00 0.64; O -0.07 1.26 -0.15; In 0.22 0.76 1.95; In 0.55 -2.15 -1.18; In -1.78 1.14 -1.43; O -1.32 -1.09 -1.99; O 2.07 -1.06 -1.97; O -3.10 0.18 -0.11; O -1.76 1.09 2.51; In 1.19 3.07 -0.24; In -2.74 -0.67 1.74; O 1.71 1.99 -2.11; In -0.34 -3.00 1.58", "imaginary_wavenumber_cm⁻¹": 985, "over_the_lowest_site_eV": {"r²SCAN": 1.33, "HSE06": 1.35, "DD-PBE0": 1.36, "HISS": 1.5, "HSE06, relaxed": 1.36}, "prefactor_from_r²SCAN's_lowest_site_THz": {"100 °C": 170.0, "200 °C": 75.0, "300 °C": 46.0, "400 °C": 34.0}, "share_of_the_network's_resistance_in_r²SCAN": {"100 °C": "1%", "400 °C": "2%"}, "sets_the_barrier_in": ["r²SCAN"]}, {"step": "the proton moves to another O", "top": "a saddle", "sites": ["In4", "In4"], "H_moves_Å": 3.81, "film's_change": {"furthest_move": "O by 0.81 Å", "move_over_0.5_Å": "2 O", "bonds_broken": "3 In–O", "bonds_made": "2 In–O and 1 Zn–O"}, "hydrogen": [{"nearest_O_Å": 1.173, "next_O_Å": 1.26, "between_those_O_Å": 2.43, "nearest_O's_metals": "In at 2.16 Å (5 O), In at 2.18 Å (5 O), In at 2.33 Å (6 O)", "Bader_charge_e": 0.59}], "atoms_within_3.5_Å_of_the_moving_H_xyz": "H 0.00 0.00 0.00; O 0.03 1.07 -0.48; O -0.11 -1.19 0.41; In -1.24 -0.05 -1.81; In 1.23 -0.16 1.85; O -0.62 0.71 2.57; O -2.63 0.71 -0.26; In -1.51 2.09 0.95; In 1.45 -2.25 -0.74; O 2.61 -1.09 0.52; O 0.12 -1.65 -2.40; In 1.19 2.89 -0.80", "imaginary_wavenumber_cm⁻¹": 786, "over_the_lowest_site_eV": {"r²SCAN": 1.63, "HSE06": 1.57, "DD-PBE0": 1.58, "HISS": 1.63, "HSE06, relaxed": 1.55}, "prefactor_from_r²SCAN's_lowest_site_THz": {"100 °C": 81.0, "200 °C": 42.0, "300 °C": 28.0, "400 °C": 21.0}, "share_of_the_network's_resistance_in_r²SCAN": {"100 °C": "0%", "400 °C": "1%"}, "sets_the_barrier_in": ["HISS"]}, {"step": "the proton moves to another O", "top": "a saddle", "sites": ["In2Zn", "In3"], "H_moves_Å": 2.19, "film's_change": {"furthest_move": "In by 0.69 Å", "move_over_0.5_Å": "1 In", "bonds_broken": "1 In–O", "bonds_made": "1 In–O"}, "hydrogen": [{"nearest_O_Å": 1.233, "next_O_Å": 1.31, "between_those_O_Å": 2.53, "nearest_O's_metals": "Zn at 1.94 Å (4 O), In at 2.25 Å (6 O), In at 2.33 Å (5 O)", "Bader_charge_e": 0.6}], "atoms_within_3.5_Å_of_the_moving_H_xyz": "H 0.00 0.00 0.00; O 0.28 -0.28 -1.17; O -0.47 0.41 1.14; Zn -0.01 1.56 -1.71; In -2.04 -0.99 1.29; O -0.82 -2.71 0.35; In -1.12 -1.81 -2.05; In 0.87 0.98 2.77; O -1.21 2.73 -0.67; O -2.85 -1.02 -0.69; In 2.47 -0.57 -1.90; O 2.58 0.12 1.95; O 1.76 2.45 -1.21; O 1.23 2.69 1.49; O 2.48 -2.15 -0.58; In -1.79 2.56 1.32", "imaginary_wavenumber_cm⁻¹": 1253, "over_the_lowest_site_eV": {"r²SCAN": 1.24, "HSE06": 1.41, "DD-PBE0": 1.41, "HISS": 1.73, "HSE06, relaxed": 1.43}, "prefactor_from_r²SCAN's_lowest_site_THz": {"100 °C": 1400.0, "200 °C": 360.0, "300 °C": 180.0, "400 °C": 110.0}, "share_of_the_network's_resistance_in_r²SCAN": {"100 °C": "0%", "400 °C": "0%"}, "sets_the_barrier_in": ["HSE06", "DD-PBE0", "HSE06, relaxed"]}], "long-range_barrier_eV": {"r²SCAN": 1.33, "HSE06": 1.41, "DD-PBE0": 1.41, "HISS": 1.63, "HSE06, relaxed": 1.43}, "its_range_across_methods": {"eV": 0.3, "percent_of_their_mean": 21}, "that_barrier_plus_the_lowest_site's_formation_energy_eV": {"r²SCAN": -0.48, "HSE06": -0.32, "DD-PBE0": -0.04, "HISS": 0.16, "HSE06, relaxed": -0.26}, "level_(+1/−1)_between_the_lowest_forms,_with_H⁻_alone_at_−1,_from_the_conduction_edge_eV": {"r²SCAN": 1.51, "HSE06": 1.42, "DD-PBE0": 1.14, "HISS": 1.02, "HSE06, relaxed": 1.31}, "that_level_with_the_lower_of_H⁻_and_a_hydroxyl_beside_two_trapped_electrons_eV": {"r²SCAN": 0.91, "HSE06": 0.77, "DD-PBE0": 0.5, "HISS": 0.55, "HSE06, relaxed": 0.7}, "methods_agree_on_that_one's_sign": true, "note_on_it": "In r²SCAN, HSE06, HISS and relaxed HSE06 it rests on a shallow trap, whose electrons the band may take in a larger cell.", "diffusivity": {"100 °C": {"log10_of_D_in_cm²/s": {"r²SCAN": -18.9, "HSE06": -18.5, "DD-PBE0": -18.6, "HISS": -20.9, "HSE06, relaxed": -19.0}, "range_in_decades": 2.4, "log10_of_D_at_the_edge": "the same", "proton's_over_deuteron's_in_r²SCAN": 2.8}, "200 °C": {"log10_of_D_in_cm²/s": {"r²SCAN": -15.3, "HSE06": -15.1, "DD-PBE0": -15.1, "HISS": -16.6, "HSE06, relaxed": -15.5}, "range_in_decades": 1.5, "log10_of_D_at_the_edge": "the same", "proton's_over_deuteron's_in_r²SCAN": 2.3}, "300 °C": {"log10_of_D_in_cm²/s": {"r²SCAN": -12.9, "HSE06": -12.8, "DD-PBE0": -12.9, "HISS": -13.8, "HSE06, relaxed": -13.1}, "range_in_decades": 1.0, "log10_of_D_at_the_edge": "the same", "proton's_over_deuteron's_in_r²SCAN": 2.0}, "400 °C": {"log10_of_D_in_cm²/s": {"r²SCAN": -11.2, "HSE06": -11.2, "DD-PBE0": -11.2, "HISS": -11.8, "HSE06, relaxed": -11.5}, "range_in_decades": 0.7, "log10_of_D_at_the_edge": "the same", "proton's_over_deuteron's_in_r²SCAN": 1.9}}, "Arrhenius_fit_of_D": {"activation_energy_eV": {"r²SCAN": 1.28, "HSE06": 1.21, "DD-PBE0": 1.22, "HISS": 1.51, "HSE06, relaxed": 1.25}, "log10_of_D0_in_cm²/s": {"r²SCAN": -1.6, "HSE06": -2.2, "DD-PBE0": -2.2, "HISS": -0.5, "HSE06, relaxed": -2.1}}, "notes": ["The defect was undone at 40 minima of charge +1, and the film gained under 0.05 eV at each."], "run_times": ["rough r²SCAN relaxations of a search, in our DFT code, 2 runs (174 atoms): 33 to 34 s each on 8 vCPUs (AMD EPYC).", "rough r²SCAN searches for saddles, from guesses or nudged elastic bands, with their descents, in our DFT code, 120 runs (175 atoms): 31 to 127 s each on one H200.", "rough r²SCAN relaxations of a search, in our DFT code, 44 runs (174 atoms): 7 to 18 s each on one H200.", "rough r²SCAN searches for saddles, from guesses or nudged elastic bands, with their descents, in our DFT code, 6 runs (175 atoms): 187 to 449 s each on 8 vCPUs (AMD EPYC, Intel Xeon).", "r²SCAN relaxation and single point, in our DFT code, 4 runs (175 atoms): 15 to 19 s each on one H200.", "single points in HSE06, DD-PBE0, HISS, with the search for lower states, in our DFT code, 12 runs (175 atoms): 39 to 61 s each on one H200.", "HSE06 relaxation and single point, in our DFT code, 4 runs (175 atoms): 20 to 29 s each on one H200.", "the whole cell's rough r²SCAN force constants, by finite differences, in our DFT code, 12 runs (175 atoms): 132 to 214 s each on one H200.", "r²SCAN saddle search and single point, in our DFT code, 8 runs (175 atoms): 14 to 22 s each on one H200.", "HSE06 saddle search and single point, in our DFT code, 8 runs (175 atoms): 29 to 56 s each on one H200.", "the molecule H₂ in each method, in our DFT code (2 atoms): 63 s on one H200.", "r²SCAN saddle search and single point, in our DFT code, 5 runs (175 atoms): 375 to 536 s each on 8 vCPUs (Intel Xeon).", "single points in HSE06, DD-PBE0, HISS, with the search for lower states, in our DFT code, 5 runs (175 atoms): 43 to 52 s each on one H100.", "HSE06 saddle search and single point, in our DFT code, 5 runs (175 atoms): 34 to 42 s each on one H100.", "the whole cell's rough r²SCAN force constants, by finite differences, in our DFT code, 5 runs (175 atoms): 158 to 174 s each on one H100."]}